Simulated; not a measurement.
{"title": "A matched pair for the selective deposition of Mo: MoO₂Cl₂, with SiMe₂(NMe₂)₂ as the inhibitor, on Pt(111) and on HfO₂", "precursor": "MoO₂Cl₂ [dichlorodioxomolybdenum]", "inhibitor": "SiMe₂(NMe₂)₂ [bis(dimethylamino)dimethylsilane]", "co-reactant": "H₂ [hydrogen]", "series": ["Selective deposition: MoO₂Cl₂ [dichlorodioxomolybdenum], after SiMe₂(NMe₂)₂ [bis(dimethylamino)dimethylsilane], on two surfaces. The first is each member in turn, and the second is amorphous HfO₂ with 6.7 OH per nm²", "Selective deposition: MoO₂Cl₂ [dichlorodioxomolybdenum], after each inhibitor, on two surfaces. The first is bare Pt(111), and the second is amorphous HfO₂ with 6.7 OH per nm²"], "method": "Plane-wave PAW DFT, on periodic slabs. Learned potentials quenched any glass and proposed the poses and paths, and r²SCAN+rVV10 refined the lowest, so it gives the structures, bond lengths and charges. The other functionals' energies are single points on those structures, with hybrids only where the slab has a gap. A lower pose or path may exist, and only a few sorts of first reaction were searched. On a layer those were up to three sorts at what is left of the surface, and one attack on the inhibitor.", "known_errors": "Such calculations failed our test of whether they predict a measured selectivity. A kinetic rule, which we fixed beforehand, turned their energies into a call of growth on one surface, on the other, or with no selectivity. It was right for 22 of 50 published cases (44%), where always saying “no selectivity” is right for 25. Of the 25 selective cases it got 6 and had 3 backwards, and it called 9 of the other 25 selective. Where all the functionals agreed it was right for 19 of 38. On 24 further cases it got 11, as does that same guess. This tests the slabs, the energies and that rule together, and says nothing of any one energy's accuracy. The simpler comparisons of rates that are given here weren't tested themselves, and neither they nor the methods' agreement should be read as a forecast of whether or where a film grows. Each surface is one small, ideal patch, which is taken to stay as it is. A rate is that of the most reactive site that was found, however scarce, so a face with few such sites can seem as reactive as one with many. Steps, grain boundaries, dirt, later reactions, the precursor's decomposition in the gas and the growth of nuclei are left out, so a ratio of first steps' rates isn't a film's selectivity. This method's transition states missed our check against measurements: r²SCAN+rVV10 put 18 of 19, mostly of small molecules on silicon and metals, lower against the gas than experiments do, and was off by 0.38 eV on average (76% of their mean size, or 3.7 decades in a rate at 250 °C), and rev-vdW-DF2 by 0.30 eV (59%). A second check judged r²SCAN+rVV10's mean errors by pass marks that we fixed beforehand. Its measurements are mostly of small molecules, and its desorptions mostly of weakly bound ones, near 200 K. The 55 free-energy barriers to desorption from metals were 22% off, mostly too high, which passes, but is no better than guessing one value for all (rev-vdW-DF2 was 30% off, mostly too low, and misses). Without Au and Ag r²SCAN+rVV10's error is 32%, which would miss. The 31 on bare oxides and graphite were 18% off, which passes (rev-vdW-DF2 was 29% off, and misses). The 20 prefactors of desorption were 1.5 decades off, mostly too high, which only just passes, but is no better than guessing one value for all. The 16 free-energy barriers to a first reaction on metals were 26% off, mostly too low, which misses (rev-vdW-DF2 was 26% off, mostly too low, and misses). The 14 free-energy barriers to a layer's decomposition on metals were 51% off, mostly too high, which misses, and is no better than guessing one value for all (rev-vdW-DF2 was 50% off, and misses). The worst was four times too high, in a perfect layer that left its fragments no free site, and 3 more layers gave no value. The 10 chances that a precursor reacts at a collision were 4.2 decades off, too high in 8, which misses, and is no better than guessing one value for all (rev-vdW-DF2 was 4.0 decades off, too high in 8, and misses). About half of those references are our estimates from the dose that saturates a face, whereas the calculation is for its best site. The 12 chances that H₂ or CH₄ reacts at a collision with a metal were 1.6 decades off, too high in 12, which passes (rev-vdW-DF2 was 1.0 decades off, too high in 10, and passes). The 43 full layers' densities were 27% off, which misses. On metals the outcome was right for 42 of 43 molecules that react on heating, and 18 of 27 that leave whole, which misses. Another 5 of its slowest cases hadn't ended. No rate was checked for a precursor of Mo, Ru or Hf, on a native oxide, or for any precursor on a layer.", "definitions": "Energies are electronic ones, in eV, with no zero-point term. A binding energy, a top and a reaction energy count from the surface and the molecule apart, and are negative where they lie lower. A reaction's top is its highest saddle, or what stands in for one, and its products may lie higher still. Its barrier is that top above the whole molecule's bound state, as it's given. No barrier was searched between that state and the gas or a path's start, so the desorption barrier is taken as the binding's size. A reaction's values are those of the site where its path was followed, and its product may lie lower at another. A table of the fastest reaction's rates takes each method's own fastest at each temperature. But on a layer each reaction's way in from the gas was followed too, and gives the top where it's the harder step. A layer's loss counts from the intact layer, with any co-reactant apart. It's that of one of the better-held molecules, so a weaker one may go sooner, and the last ones later. A method that has no value for it is given r²SCAN+rVV10's in the fates. Those and the uptakes are a freshly dosed layer's, before any co-reactant. A star marks what is bound to the surface, and ·H a molecule or ligand that has taken up a hydrogen.", "rates": {"about": "Rates are by transition-state theory, from each named method's energies on r²SCAN+rVV10's structures, with a value for each temperature. The spread is the range of the methods' logarithms. rev-vdW-DF2 and optB88-vdW are close kin, so their agreement shows little. Gases are ideal, with their translation, rigid rotation, symmetry number and spin. Calculated vibrations are r²SCAN+rVV10's harmonic ones, of the whole molecule and of the surface's light atoms that it engages. A small imaginary one counts as real, and any under 50 cm⁻¹ is raised to that. Vibrations from the clean face are r²SCAN+rVV10's harmonic ones for the same sort of state without the inhibitor, so they leave out any entropy that crowding takes. Estimated vibrations come from a rule of ours, which turns a gas's rigid motions into soft vibrations and is fitted to calculated ones, so their prefactors are only typical ones. On 919 calculated states, most of them outside that fit, it misses the free energy's thermal part by 12% on average (about 13-fold in a rate at 280 °C), and by far more with bulky ligands, so it's shifted to match a like calculated state where there is one. Every site is taken to cover 0.2 nm², to match the calculated one, to ignore its neighbours and to trap each molecule that strikes it while it's empty. Desorption follows from that by detailed balance. “At once” marks a constant over kT/h, about 10¹³ s⁻¹, where this theory fails and no spread is given. A reaction's rate is how fast an unreacted site is converted for good, if that were its only reaction. A product can fall back until its by-product leaves, or until a further step uses it up, which is assumed to take a second. Only the time that a site spends unreacted is counted, so a rate can exceed that step's. A reaction with no barrier, whose product lies below the bound molecule, is taken straight from the gas, with no wait as that molecule, so its rate is an upper limit. A layer's group that leaves as a molecule counts as lost only once it's in the gas. An H atom that splits off an arriving molecule on a metal is assumed not to return. The rate includes the wait for a molecule, so it can't exceed the collisions, and methods that all reach that limit may still differ on the barrier. Tunnelling, other conformers and a weakly bound molecule's free gliding are left out, so the spread isn't the whole error. These are single steps on an ideal face, and not rates of growth.", "celsius": [250, 400, 550], "pressures_Pa": {"precursor": 10, "inhibitor": 100, "co-reactant": 100}}, "surfaces": {"Pt(111)": {"is": "bare Pt(111)", "work_function_eV": {"r²SCAN+rVV10": 5.82}}, "HfO₂": {"is": "amorphous HfO₂ with 6.7 OH per nm²", "note": "This is one patch of 1.2 nm² of one glass, whose sites differ from each other and from other patches'.", "slab's_band_edges_from_the_vacuum_eV": {"r²SCAN+rVV10": {"highest_filled": -5.69, "lowest_empty": -1.4}, "HSE06-D3(BJ)": {"highest_filled": -6.39, "lowest_empty": -1.07}}}}, "precursor_on_the_clean_surfaces": {"Pt(111)": {"cell": "1.07 nm², 64 atoms before the gas, 3×3 k-points and 570 eV", "doubts": ["Some of these results are doubtful; see the notes after them."], "whole_molecule": {"held_by": "3 bonds between its Mo and the face's Pt, 2 bonds between its Cl and the face's Pt and 1 bond between its O and the face's Pt", "shortest_distances_Å": {"its Mo to the face's Pt": 2.48, "its Cl to the face's Pt": 2.33, "its O to the face's Pt": 2.1}, "its_most_stretched_bond": "Mo–Cl, by 22%", "bader_charge_of_the_bound_molecule_e": -0.21, "binding_energy_eV": {"r²SCAN+rVV10": -1.71, "rev-vdW-DF2": -1.19, "optB88-vdW": -1.2, "spread": "0.52 eV (30%)"}, "vibrations": "calculated", "desorption": {"log10_prefactor_per_second_at_400_C": 17.3, "log10_rate_constant_per_second": {"r²SCAN+rVV10": [2.1, 5.5, 7.7], "rev-vdW-DF2": [7.1, 9.4, 10.8], "optB88-vdW": [7.0, 9.3, 10.8], "spread": [5.0, 3.9, 3.1]}}}, "fastest_reaction_by_r²SCAN+rVV10_at_400_C": {"equation": "MoO₂Cl₂ → MoO₂Cl* + Cl*", "doubts": ["Some of these results are doubtful; see the notes after them."], "sort": "scission of its Mo–Cl bond", "lengths_at_its_top_Å": {"Mo–Cl, parting": 3.73}, "bader_charge_of_the_gas's_atoms_at_its_end_e": -0.18, "reaction_energy_eV": {"r²SCAN+rVV10": -1.91, "rev-vdW-DF2": -1.33, "optB88-vdW": -1.3, "spread": "0.61 eV (32%)"}, "vibrations": "calculated", "log10_prefactor_per_second_at_400_C": 13.2, "notes_on_the_results": {"doubts": ["By r²SCAN+rVV10 at 400 °C its product mostly falls back, so its rate rests on the assumed further step, and would be higher if that is quicker, as when its parts move apart on the metal or one of them desorbs.", "Another proposed path, which might be lower, came to nothing in DFT.", "One of its bonds parts where no saddle was located, so its saddle is that of another stage."]}}, "notes_on_the_results": {"doubts": ["The bound molecule has a bond far longer than in the gas (Mo–Cl, by 22%), so it's only loosely called whole.", "The program warned of the electronic state or energy of the bound molecule (unconfirmed nonmagnetic state)."]}}, "HfO₂": {"doubts": ["Some of these results are doubtful; see the notes after them."], "whole_molecule": {"held_by": "2 bonds between its Mo and the face's O, 1 bond between its O and the face's Hf, 1 hydrogen bond between its Cl and the face's H and 1 hydrogen bond between its O and the face's H", "shortest_distances_Å": {"its Mo to the face's O": 2.07, "its O to the face's Hf": 2.21, "its Cl to the face's H": 2.14}, "its_most_stretched_bond": "Mo–Cl, by 9%", "bader_charge_of_the_bound_molecule_e": -0.22, "binding_energy_eV": {"r²SCAN+rVV10": -1.92, "rev-vdW-DF2": -1.5, "optB88-vdW": -1.7, "HSE06-D3(BJ)": -1.88, "ωB97M-V": -1.86, "spread": "0.42 eV (22%)"}, "vibrations": "calculated", "desorption": {"log10_prefactor_per_second_at_400_C": 18.1, "log10_rate_constant_per_second": {"r²SCAN+rVV10": [0.8, 4.7, 7.1], "rev-vdW-DF2": [4.8, 7.8, 9.7], "optB88-vdW": [3.0, 6.4, 8.5], "HSE06-D3(BJ)": [1.3, 5.0, 7.4], "ωB97M-V": [1.4, 5.1, 7.5], "spread": [4.0, 3.1, 2.6]}}}, "fastest_reaction_by_r²SCAN+rVV10_at_400_C": {"equation": "O–H* + MoO₂Cl₂ → O–MoO₂Cl* + HCl", "doubts": ["Some of these results are doubtful; see the notes after them."], "sort": "exchange of its Cl with the face's O–H", "lengths_at_its_top_Å": {"O–H, parting": 1.37, "H–Cl, forming": 1.44, "Mo–O, forming": 1.89}, "reaction_energy_with_the_by_product_in_the_gas_eV": {"r²SCAN+rVV10": -1.02, "rev-vdW-DF2": -0.77, "optB88-vdW": -0.89, "HSE06-D3(BJ)": -1.1, "ωB97M-V": -1.01, "spread": "0.33 eV (32%)"}, "the_same_with_the_product_settled_to_a_lower_form_which_the_rates_do_not_use_eV": {"r²SCAN+rVV10": -1.22, "rev-vdW-DF2": -0.93, "optB88-vdW": -1.05, "HSE06-D3(BJ)": -1.31, "ωB97M-V": -1.21, "spread": "0.38 eV (31%)"}, "desorption_barrier_of_the_by_product_eV": {"r²SCAN+rVV10": 0.36, "rev-vdW-DF2": 0.33, "optB88-vdW": 0.36, "HSE06-D3(BJ)": 0.38, "ωB97M-V": 0.28, "spread": "0.10 eV (28%)"}, "vibrations": "calculated", "log10_prefactor_per_second_at_400_C": 12.4, "notes_on_the_results": {"doubts": ["An approximate top stands in for its transition state, so its rate is rough.", "Its top is a saddle that a separate search of ours found, and wasn't converged again here."]}}, "other_reactions": [{"equation": "MoO₂Cl₂ → MoO₂Cl* + Cl*", "doubts": ["Some of these results are doubtful; see the notes after them."], "r²SCAN+rVV10": {"reaction_energy_eV": -1.87}, "notes_on_the_results": {"doubts": ["At 400 °C its product mostly falls back.", "One of its bonds parts where no saddle was located, so its saddle is that of another stage.", "Its saddle is very loose, or another motion's."]}}, {"equation": "O–H* + MoO₂Cl₂ → O–MoOCl₂(OH)*", "doubts": ["Some of these results are doubtful; see the notes after them."], "r²SCAN+rVV10": {"reaction_energy_eV": -1.96}, "notes_on_the_results": {"doubts": ["At 400 °C its product mostly falls back.", "Its reaction energy is that of a lower form of the product, to which no way was calculated."]}}], "notes_on_the_results": {"doubts": ["D3's coefficients for Mo switch near these structures, by a step of about 0.09 eV for each such atom, so HSE06-D3(BJ)'s values are less sure."]}}}, "inhibitor_on_the_clean_surfaces": {"Pt(111)": {"cell": "1.07 nm², 64 atoms before the gas, 3×3 k-points and 570 eV", "doubts": ["Some of these results are doubtful; see the notes after them."], "whole_molecule": {"held_by": "2 bonds between its N and the face's Pt", "shortest_distances_Å": {"its N to the face's Pt": 2.23}, "its_most_stretched_bond": "Si–N, by 5%", "bader_charge_of_the_bound_molecule_e": 0.39, "binding_energy_eV": {"r²SCAN+rVV10": -2.08, "rev-vdW-DF2": -1.58, "optB88-vdW": -1.67, "spread": "0.50 eV (24%)"}, "vibrations": "calculated", "desorption": {"log10_prefactor_per_second_at_400_C": 20.5, "log10_rate_constant_per_second": {"r²SCAN+rVV10": [1.6, 5.9, 8.5], "rev-vdW-DF2": [6.4, 9.6, 11.5], "optB88-vdW": [5.6, 8.9, 11.0], "spread": [4.8, 3.7, 3.0]}}}, "fastest_reaction_by_r²SCAN+rVV10_at_400_C": {"equation": "SiMe₂(NMe₂)₂ → C₆H₁₇N₂Si* + H*, by C–H scission", "doubts": ["Some of these results are doubtful; see the notes after them."], "sort": "scission of one of its C–H bonds", "lengths_at_its_top_Å": {"C–H, parting": 1.38}, "bader_charge_of_the_gas's_atoms_at_its_end_e": 0.22, "reaction_energy_eV": {"r²SCAN+rVV10": -2.44, "rev-vdW-DF2": -1.84, "optB88-vdW": -1.82, "spread": "0.62 eV (25%)"}, "vibrations": "calculated", "log10_prefactor_per_second_at_400_C": 12.5, "notes_on_the_results": {"doubts": ["By r²SCAN+rVV10 at 400 °C its H could return within a second, so its rate holds only if that H is carried off."]}}, "other_reactions": [{"equation": "SiMe₂(NMe₂)₂ → SiMe₂(NMe₂)* + NMe₂*", "doubts": ["Some of these results are doubtful; see the notes after them."], "r²SCAN+rVV10": {"reaction_energy_eV": -2.64}, "notes_on_the_results": {"doubts": ["At 400 °C its product mostly falls back.", "Its reaction energy is that of a lower form of the product, to which no way was calculated."]}}], "notes_on_the_results": {"doubts": ["The program warned of the electronic state or energy of the bound molecule (unconfirmed nonmagnetic state)."]}}, "HfO₂": {"whole_molecule": {"held_by": "1 bond between its N and the face's Hf", "shortest_distances_Å": {"its N to the face's Hf": 2.64}, "its_most_stretched_bond": "Si–N, by 5%", "bader_charge_of_the_bound_molecule_e": 0.03, "binding_energy_eV": {"r²SCAN+rVV10": -1.23, "rev-vdW-DF2": -0.95, "optB88-vdW": -1.27, "HSE06-D3(BJ)": -1.35, "ωB97M-V": -1.39, "spread": "0.44 eV (36%)"}, "vibrations": "calculated", "desorption": {"log10_prefactor_per_second_at_400_C": 19.6, "log10_rate_constant_per_second": {"r²SCAN+rVV10": [9.3, 11.6, 13.1], "rev-vdW-DF2": [12.0, "at once", "at once"], "optB88-vdW": [9.0, 11.4, 12.9], "HSE06-D3(BJ)": [8.1, 10.7, 12.3], "ωB97M-V": [7.8, 10.5, 12.1], "spread": [4.2, null, null]}}}, "fastest_reaction_by_r²SCAN+rVV10_at_400_C": {"equation": "O–H* + SiMe₂(NMe₂)₂ → O–SiMe₂(NMe₂)* + HNMe₂", "sort": "exchange of its NMe₂ with the face's O–H", "lengths_at_its_top_Å": {"O–H, parting": 1.02, "H–N, forming": 1.61, "Si–O, forming": 2.42}, "reaction_energy_with_the_by_product_in_the_gas_eV": {"r²SCAN+rVV10": -1.39, "rev-vdW-DF2": -1.27, "optB88-vdW": -1.4, "HSE06-D3(BJ)": -1.47, "ωB97M-V": -1.35, "spread": "0.20 eV (14%)"}, "desorption_barrier_of_the_by_product_eV": {"r²SCAN+rVV10": 0.76, "rev-vdW-DF2": 0.74, "optB88-vdW": 0.87, "HSE06-D3(BJ)": 0.85, "ωB97M-V": 0.75, "spread": "0.13 eV (17%)"}, "vibrations": "calculated", "log10_prefactor_per_second_at_400_C": 10.9}, "other_reactions": [{"equation": "SiMe₂(NMe₂)₂ → SiMe₂(NMe₂)* + NMe₂*", "doubts": ["Some of these results are doubtful; see the notes after them."], "r²SCAN+rVV10": {"reaction_energy_eV": -0.83}, "notes_on_the_results": {"doubts": ["At 400 °C its product mostly falls back.", "Its reaction energy is that of a lower form of the product, to which no way was calculated."]}}]}}, "inhibitor_layers": {"Pt(111)": {"form": "a layer of SiC₆H₁₇N₂ from SiMe₂(NMe₂)₂, held by C–Pt and N–Pt bonds (SiMe₂(NMe₂)₂ → SiC₆H₁₇N₂* + ½ H₂)", "doubts": ["Some of these results are doubtful; see the notes after them."], "molecules_in_the_cell": 2, "molecules_per_nm2": 1.2, "height_Å": 5.2, "bonds_to_the_face": {"C–Pt": {"for_each_molecule": 1.0, "mean_Å": 2.06}, "N–Pt": {"for_each_molecule": 2.0, "mean_Å": 2.22}}, "share_of_the_face_hidden_from_above": 0.64, "widest_opening_from_above_Å": 6.0, "widest_opening_with_one_missing_Å": 7.9, "energy_of_adding_the_first_eV": {"r²SCAN+rVV10": -2.24, "rev-vdW-DF2": -1.73, "optB88-vdW": -1.76, "spread": "0.51 eV (23%)"}, "loss_by_heat": {"equation": "C₆H₁₇N₂Si* → CH₂* + C₅H₁₅N₂Si*", "doubts": ["Only the scission of one of each molecule's Si–C bonds was searched. Its other bonds may part far sooner.", "Some of these results are doubtful; see the notes after them."], "reaction_energy_eV": {"r²SCAN+rVV10": -0.03, "rev-vdW-DF2": 0.03, "optB88-vdW": 0.12, "spread": "0.15 eV"}, "vibrations": "calculated and estimated", "log10_rate_of_crossing_its_top_per_molecule_per_second": {"r²SCAN+rVV10": [1.8, 4.4, 6.1], "rev-vdW-DF2": [2.3, 4.8, 6.4], "optB88-vdW": [1.3, 4.1, 5.8], "spread": [1.0, 0.7, 0.6]}, "notes_on_the_results": {"doubts": ["By r²SCAN+rVV10 at 400 °C its product mostly falls back, so its rate of crossing is an upper limit on its decomposing by this path.", "In C₆H₁₇N₂Si* → CH₂* + C₅H₁₅N₂Si* nothing was followed to the gas. Its products lie where the path ended, which may be far above their lowest places. So the molecule may decompose nearly as fast as it crosses that top."]}}, "loss_by_H₂": {"equation": "C₆H₁₇N₂Si* + H₂ → SiMe₂(NMe₂)₂ + H*", "doubts": ["Some of these results are doubtful; see the notes after them."], "reaction_energy_with_the_by_product_in_the_gas_eV": {"r²SCAN+rVV10": 0.92, "rev-vdW-DF2": 0.58, "optB88-vdW": 0.69, "spread": "0.34 eV (37%)"}, "vibrations": "calculated", "log10_rate_per_molecule_per_second": {"r²SCAN+rVV10": [3.0, 3.4, 3.5], "rev-vdW-DF2": [1.5, 2.1, 2.5], "optB88-vdW": [0.4, 1.2, 1.8], "spread": [2.6, 2.2, 1.7]}, "notes_on_the_results": {"doubts": ["The layer is crowded, in that its weakest molecule gains 0.8 eV less than a lone one in r²SCAN+rVV10. Any one molecule's loss can relieve that, so a fast loss may only thin the layer."]}}, "notes_on_the_results": {"doubts": ["The layer that we call full hides 64% of the face, not counting the face's own groups, and has an opening 6.0 Å wide. Molecules in another form might fill that."]}}, "HfO₂": {"form": "a layer of SiC₄H₁₂N from SiMe₂(NMe₂)₂, held by Si–O bonds, in place of some of the face's H (SiMe₂(NMe₂)₂ + H* → SiC₄H₁₂N* + C₂H₇N)", "molecules_in_the_cell": 2, "molecules_per_nm2": 1.7, "height_Å": 3.8, "bonds_to_the_face": {"Si–O": {"for_each_molecule": 1.0, "mean_Å": 1.63}}, "hydrogen_bonds": {"the face's O–H to its N": {"for_each_molecule": 1.0, "mean_Å": 1.73}}, "share_of_the_face_hidden_from_above": 0.65, "widest_opening_from_above_Å": 3.9, "widest_opening_with_one_missing_Å": 8.4, "face's_protons_left_in_the_cell": {"O–H": 6}, "energy_of_adding_the_first_eV": {"r²SCAN+rVV10": -1.39, "rev-vdW-DF2": -1.26, "optB88-vdW": -1.4, "HSE06-D3(BJ)": -1.47, "ωB97M-V": -1.35, "spread": "0.21 eV (15%)"}, "loss_by_heat": {"equation": "C₄H₁₂NOSi* + H* → C₄H₁₃NOSi", "note": "In r²SCAN+rVV10 its top is crossed far faster than this, and the rate is set by the escape of what leaves.", "reaction_energy_with_the_by_product_adsorbed_eV": {"r²SCAN+rVV10": 0.96, "rev-vdW-DF2": 1.02, "optB88-vdW": 0.99, "HSE06-D3(BJ)": 0.99, "ωB97M-V": 0.86, "spread": "0.16 eV (17%)"}, "reaction_energy_with_the_by_product_in_the_gas_eV": {"r²SCAN+rVV10": 2.64, "rev-vdW-DF2": 2.44, "optB88-vdW": 2.71, "HSE06-D3(BJ)": 2.67, "ωB97M-V": 2.68, "spread": "0.27 eV (10%)"}, "vibrations": "calculated", "log10_rate_per_molecule_per_second": {"r²SCAN+rVV10": [-5.6, -0.2, 3.3], "rev-vdW-DF2": [-3.6, 1.4, 4.4], "optB88-vdW": [-6.2, -0.6, 2.9], "HSE06-D3(BJ)": [-5.9, -0.3, 3.1], "ωB97M-V": [-6.0, -0.4, 3.1], "spread": [2.6, 2.0, 1.5]}}, "loss_by_H₂": {"equation": "C₄H₁₂NOSi* + H₂ → C₄H₁₃NOSi + H*", "reaction_energy_with_the_by_product_in_the_gas_eV": {"r²SCAN+rVV10": 2.49, "rev-vdW-DF2": 2.38, "optB88-vdW": 2.64, "HSE06-D3(BJ)": 2.46, "ωB97M-V": 2.4, "spread": "0.26 eV (10%)"}, "vibrations": "calculated", "log10_rate_per_molecule_per_second": {"r²SCAN+rVV10": [-14.7, -9.4, -6.4], "rev-vdW-DF2": [-13.7, -8.7, -6.2], "optB88-vdW": [-16.2, -10.5, -7.0], "HSE06-D3(BJ)": [-14.4, -9.1, -6.0], "ωB97M-V": [-13.8, -8.9, -6.4], "spread": [2.5, 1.8, 1.0]}}}}, "precursor_on_a_full_layer": {"Pt(111)": {"note": "These take the layer as given, though r²SCAN+rVV10 doesn't show it to stay at 250 or 400 or 550 °C.", "cell": "1.67 nm², with 152 atoms in the slab and its layer, 2×2 k-points and a cutoff of 570 eV", "not_searched": ["No further reaction was searched, since in the learned potential the precursor reacts freely with the face itself."], "whole_molecule": {"held_by": "bonding of its Mo to the face's Pt, bonding of its O to the face's Pt and bonding of its Cl to the face's Pt", "shortest_distances_Å": {"its O to the face's Pt": 2.12, "its Mo to the face's Pt": 2.72}, "height_of_its_Mo_above_the_undisturbed_layer's_highest_heavy_atom_Å": -2.4, "bader_charge_of_the_bound_molecule_e": -0.53, "binding_energy_eV": {"r²SCAN+rVV10": -1.69, "rev-vdW-DF2": -1.28, "optB88-vdW": -1.38, "spread": "0.41 eV (24%)"}, "vibrations": "estimated", "desorption": {"log10_prefactor_per_second_at_400_C": 17.4, "log10_rate_constant_per_second": {"r²SCAN+rVV10": [1.8, 5.3, 7.5], "rev-vdW-DF2": [5.7, 8.3, 10.0], "optB88-vdW": [4.7, 7.6, 9.4], "spread": [3.9, 3.0, 2.5]}}}, "other_reactions": [{"equation": "MoO₂Cl₂ → its products* (Mo–Cl parted)", "doubts": ["Some of these results are doubtful; see the notes after them."], "notes_on_the_results": {"doubts": ["No barrier was found.", "That nothing hinders its way from the gas is the learned potential's finding alone."]}}]}, "HfO₂": {"note": "These take the layer as given, though r²SCAN+rVV10 doesn't show it to stay at 550 °C.", "doubts": ["Some of these results are doubtful; see the notes after them."], "not_searched": ["The clean face's reaction O–H* + MoO₂Cl₂ → O–MoOCl₂(OH)* wasn't searched here."], "whole_molecule": {"held_by": "bonding of its Mo to the face's O, bonding of its O to the face's Hf and bonding of its Cl to the face's Hf", "shortest_distances_Å": {"its Mo to the face's O": 2.05, "its O to the face's Hf": 2.22}, "height_of_its_Mo_above_the_undisturbed_layer's_highest_heavy_atom_Å": -3.1, "bader_charge_of_the_bound_molecule_e": -0.25, "binding_energy_eV": {"r²SCAN+rVV10": -1.68, "rev-vdW-DF2": -1.36, "optB88-vdW": -1.65, "HSE06-D3(BJ)": -1.73, "spread": "0.37 eV (22%)"}, "vibrations": "estimated", "desorption": {"log10_prefactor_per_second_at_400_C": 18.8, "log10_rate_constant_per_second": {"r²SCAN+rVV10": [2.7, 6.3, 8.6], "rev-vdW-DF2": [5.8, 8.7, 10.6], "optB88-vdW": [3.0, 6.6, 8.8], "HSE06-D3(BJ)": [2.2, 6.0, 8.3], "spread": [3.6, 2.7, 2.3]}}}, "other_reactions": [{"equation": "MoO₂Cl₂ → MoO₂Cl* + Cl*", "doubts": ["Some of these results are doubtful; see the notes after them."], "notes_on_the_results": {"doubts": ["Its top is a constrained structure, and no saddle.", "At 400 °C its product mostly falls back.", "No top was located before its product, and none is given. A constrained structure beyond that product stands in for one in its rates, which would be about the same without it.", "Other bonds changed too, or an inhibitor was pushed up, and the energies include that."]}}, {"equation": "O–[C₄H₁₂NSi]* + MoO₂Cl₂ → O–MoOCl₂(O[C₄H₁₂NSi])*, where the inhibitor's group is in square brackets", "doubts": ["Some of these results are doubtful; see the notes after them."], "notes_on_the_results": {"doubts": ["Its saddle wasn't followed down to the reactants and the products."]}}], "notes_on_the_results": {"doubts": ["Other bonds changed too, or an inhibitor was pushed up, and the energies include that.", "D3's coefficients for Mo switch near these structures, by a step of about 0.13 eV for each such atom, so HSE06-D3(BJ)'s values are less sure."]}}}, "precursor_on_a_layer_with_one_molecule_missing": {"Pt(111)": {"note": "These take the layer as given, though r²SCAN+rVV10 doesn't show it to stay at 250 or 400 or 550 °C.", "cell": "1.67 nm², with 126 atoms in the slab and its layer, 2×2 k-points and a cutoff of 570 eV", "not_searched": ["No further reaction was searched, since in the learned potential the precursor reacts freely with the face itself."], "whole_molecule": {"held_by": "bonding of its Mo to the face's Pt, bonding of its Cl to the face's Pt and bonding of its O to the face's Pt", "shortest_distances_Å": {"its Cl to the face's Pt": 2.36, "its Mo to the face's Pt": 2.51}, "height_of_its_Mo_above_the_undisturbed_layer's_highest_heavy_atom_Å": -2.5, "bader_charge_of_the_bound_molecule_e": -0.37, "binding_energy_eV": {"r²SCAN+rVV10": -1.61, "rev-vdW-DF2": -1.09, "optB88-vdW": -1.1, "spread": "0.52 eV (32%)"}, "vibrations": "estimated", "desorption": {"log10_prefactor_per_second_at_400_C": 17.4, "log10_rate_constant_per_second": {"r²SCAN+rVV10": [2.6, 5.9, 8.0], "rev-vdW-DF2": [7.6, 9.8, 11.2], "optB88-vdW": [7.5, 9.7, 11.1], "spread": [5.0, 3.9, 3.2]}}}, "fastest_reaction_by_r²SCAN+rVV10_at_400_C": {"equation": "MoO₂Cl₂ → MoO₂Cl* + Cl*", "doubts": ["Some of these results are doubtful; see the notes after them."], "sort": "scission of its Mo–Cl bond", "lengths_at_its_top_Å": {"Mo–Cl, parting": 3.07}, "vibrations": "from the clean face and estimated", "notes_on_the_results": {"doubts": ["By r²SCAN+rVV10 at 400 °C its product mostly falls back, so its rate rests on the assumed further step, and would be higher if that is quicker, as when its parts move apart on the metal or one of them desorbs."]}}, "other_reactions": [{"equation": "MoO₂Cl₂ → its products* (Mo–Cl parted)", "doubts": ["Some of these results are doubtful; see the notes after them."], "notes_on_the_results": {"doubts": ["No barrier was found.", "At 400 °C its product mostly falls back.", "That nothing hinders its way from the gas is the learned potential's finding alone."]}}]}, "HfO₂": {"note": "These take the layer as given, though r²SCAN+rVV10 doesn't show it to stay at 550 °C.", "doubts": ["Some of these results are doubtful; see the notes after them."], "not_searched": ["The clean face's reaction O–H* + MoO₂Cl₂ → O–MoOCl₂(OH)* wasn't searched here."], "whole_molecule": {"held_by": "bonding of its Mo to the face's O, bonding of its O to the face's Hf and bonding of its Cl to the face's Hf", "shortest_distances_Å": {"its Mo to the face's O": 2.06, "its O to the face's Hf": 2.21}, "height_of_its_Mo_above_the_undisturbed_layer's_highest_heavy_atom_Å": -3.0, "bader_charge_of_the_bound_molecule_e": -0.25, "binding_energy_eV": {"r²SCAN+rVV10": -1.54, "rev-vdW-DF2": -1.25, "optB88-vdW": -1.5, "HSE06-D3(BJ)": -1.58, "spread": "0.33 eV (21%)"}, "vibrations": "estimated", "desorption": {"log10_prefactor_per_second_at_400_C": 18.8, "log10_rate_constant_per_second": {"r²SCAN+rVV10": [4.1, 7.4, 9.5], "rev-vdW-DF2": [6.8, 9.5, 11.2], "optB88-vdW": [4.4, 7.7, 9.7], "HSE06-D3(BJ)": [3.7, 7.1, 9.2], "spread": [3.1, 2.4, 2.0]}}}, "other_reactions": [{"equation": "MoO₂Cl₂ → MoO₂Cl* + Cl*", "doubts": ["Some of these results are doubtful; see the notes after them."], "notes_on_the_results": {"doubts": ["Its top is a constrained structure, and no saddle.", "At 400 °C its product mostly falls back.", "No top was located before its product, and none is given. A constrained structure beyond that product stands in for one in its rates, which would be about the same without it."]}}, {"equation": "O–[C₄H₁₂NSi]* + MoO₂Cl₂ → O–MoO₂Cl* + [C₄H₁₂NSi]Cl, where the inhibitor's group is in square brackets", "r²SCAN+rVV10": {"reaction_energy_with_the_by_product_in_the_gas_eV": 0.17}}], "notes_on_the_results": {"doubts": ["Other bonds changed too, or an inhibitor was pushed up, and the energies include that.", "D3's coefficients for Mo switch near these structures, by a step of about 0.12 eV for each such atom, so HSE06-D3(BJ)'s values are less sure."]}}}, "comparison": {"about": "These are calculated steps on ideal slabs, and no forecast of whether or where a film grows, even where the methods agree. A rule that we built on such steps called 22 of 50 published cases of selective deposition rightly (44%), where always saying “no selectivity” gets 25. What follows comes from the same states as the rates above. The precursor's uptake is how often an empty site gains it for at least a second. Where the bound molecule stays that long, every collision is assumed to count, less any that a calculated saddle before that state turns back. Otherwise it's the collisions times the chance of its likeliest reaction that leaves its central atom there. It has a range where a product can fall back or carry that atom off, or where the whole molecule, if it ignored its neighbours, would fill most sites but leaves within a second, as the further step that uses that state up takes a second or no time. Where r²SCAN+rVV10 has a by-product leave within that second, its calculated exit is the further step, and gives no range. By our own criterion the inhibitor stays where a lone molecule takes the layer's form within 100 s at 100 Pa, and then can't return to the gas within a second. A form that loses an H to a metal, or an acidic one to a bare metallic nitride's N or a metal's adsorbed O (whose hop to the metal is assumed), stays instead unless it's over 0.2 eV uphill in free energy, with that H adsorbed or gone as H₂ at 0.1 Pa, and always where we lack the H's energy. The layer is then taken to be complete, unless heat removes one of its molecules, or takes one over the top of a scission on a metal (other than a β hydrogen's), within a second, which may only thin it, and the precursor then has no rate. Nor has it where a form that wouldn't last crosses such a top, or loses one of two fragments other than H, sooner than it returns to the gas. Otherwise, where no form stays the surface is taken to be clean, though a few molecules may still break there, and where only another form does, whose layer wasn't calculated, the precursor has no rate. A layer is full by our own cut-off on what a further molecule gains, and a missing molecule's site is as it was before the inhibitor came. Further bonds, cross-links and reactions of a molecule's leftover ligands are left out, and only a few sorts of loss were searched. A form that has given off a by-product is assumed not to return, though on a hydroxylated oxide it might, by taking a neighbouring OH's proton.", "the_inhibitor's_fate": {"Pt(111)": {"note": "These leave out a possible way of decomposing, which wasn't searched.", "r²SCAN+rVV10": ["thins or decomposes", "thins or decomposes", "thins or decomposes"], "rev-vdW-DF2": ["thins or decomposes", "thins or decomposes", "thins or decomposes"], "optB88-vdW": ["thins or decomposes", "thins or decomposes", "thins or decomposes"]}, "HfO₂": {"r²SCAN+rVV10": ["stays", "stays", "thins or decomposes"], "rev-vdW-DF2": ["stays", "thins or decomposes", "thins or decomposes"], "optB88-vdW": ["stays", "stays", "thins or decomposes"], "HSE06-D3(BJ)": ["stays", "stays", "thins or decomposes"], "ωB97M-V": ["stays", "stays", "thins or decomposes"]}}, "log10_of_the_precursor's_uptake_on_Pt(111)_over_that_on_HfO₂": {"without the inhibitor": {"r²SCAN+rVV10": [-0.2, "-3.6 to 0.0", "-6.0 to 0.0"], "rev-vdW-DF2": ["-5.3 to 0.0", "-7.9 to 0.0", "-9.4 to 0.1"], "optB88-vdW": ["-5.6 to 0.0", "-8.1 to 0.0", "-9.7 to 0.0"], "spread": [5.4, 4.5, 3.7]}}, "at_400_C": {"the inhibitor": "By r²SCAN+rVV10, on Pt(111) the inhibitor thins or decomposes, and on HfO₂ it stays. On Pt(111) the layer's form lasts only if the H that it loses is carried off. On Pt(111) heat breaks up a better-held molecule of the layer in very roughly 10^-4 s (C₆H₁₇N₂Si* → CH₂* + C₅H₁₅N₂Si*, +0.0 eV), though its fragments may rejoin. What that leaves can differ from the calculated gap. On Pt(111) H₂ removes a better-held molecule of the layer in about 10^-3 s (C₆H₁₇N₂Si* + H₂ → SiMe₂(NMe₂)₂ + H*, +0.9 eV), which may only thin it, as it's crowded. What that leaves can differ from the calculated gap. On HfO₂ heat removes a better-held molecule of the layer in about 10^0 s (C₄H₁₂NOSi* + H* → C₄H₁₃NOSi, +2.6 eV). What that leaves can differ from the calculated gap. On HfO₂ one more molecule would still lower the free energy, by about 0.7 eV, so a real layer may be denser, and may block better. On HfO₂ each of its molecules keeps a reactive group on its Si, whose further reactions are left out. By rev-vdW-DF2, on HfO₂ it thins or decomposes.", "without the inhibitor": "By r²SCAN+rVV10, on Pt(111) the precursor is taken up by reacting (MoO₂Cl₂ → MoO₂Cl* + Cl*), at about 10^1 s⁻¹, or at about 10^4 s⁻¹ if that product, which can fall back, is used up at once. On Pt(111) part of that reaction's way has no calculated top, so the rate may be too high. On Pt(111) that reaction may have an easier way than the one that is given, so the rate may be too low. On HfO₂ the precursor is taken up by reacting (O–H* + MoO₂Cl₂ → O–MoO₂Cl* + HCl), at very roughly 10^4 s⁻¹. On HfO₂ the top is approximate, so the rate is rough. Its calculated uptake is left undecided between the two by all 3 methods. It's over 1 s⁻¹ on both by r²SCAN+rVV10."}}}